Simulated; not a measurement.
{"formula": "WCo3", "space_group": "P-6m2", "property": "barrier to an atom's migration", "of": {"atom": "Co", "mechanism": "vacancy", "path": "the easiest"}, "method": {"name": "a search for hops in the learned potential PET-OMat, which gave no path to be calculated in r²SCAN", "program": "UPET 0.3.1 and ASE 3.30", "known_error": "For vacancies in eight pure metals in our tests, plain r²SCAN missed measured barriers by 0.12 eV on average."}, "notes": ["Within one search, any second potential only recalculates the energies, with no atom moved, and its figures aren't given here.", "The values leave out spin–orbit coupling.", "The remaining notes are on the crystal's structure and ground state.", "r²SCAN can give a metal moments that are too large, or that the real one lacks, and can choose the wrong order."], "values": {"barrier_eV": null}, "structure": {"cell": {"a": 2.624, "c": 8.227}, "sites": [["W", "1a", 0, 0, 0], ["Co", "1b", 0, 0, 0.5], ["Co", "2h", "1/3", "2/3", 0.2674]], "relaxed_in": "r²SCAN", "starting_structure": "an ordered model of a disordered alloy, made by putting other elements into a structure from the Materials Project or the Crystallography Open Database and relaxing it with the learned potential PET-OMat"}, "ground_state": {"method": "r²SCAN", "program": "dft", "energy_above_hull_meV_per_atom": 305, "magnetic_order": "antiferromagnetic"}, "notes_on_the_results": {"notes": ["No barrier is given, since in the learned potential PET-OMat an atom of W leaves its own site and fills the vacancy, which is then no longer one of Co.", "The search ran in the learned potential PET-OMat, in a supercell of 96 atoms that repeats every 9.1 Å, with the crystal's lattice held. The vacancy and its saddles were then relaxed again in a cell of 288 atoms (15.7 Å), whose energies are given.", "The vacancy can rest in several forms. The lowest turned up only along one of the paths, and is at Co2 (1 atom of W has moved 2.6 Å). Another, which is 1.89 eV higher, is at Co1. Another, which is 1.94 eV higher, is at Co2.", "Energies are counted from the vacancy's lowest form. The vacancy's lowest hops are one from Co2 to Co2, of 2.62 Å along a, with its saddle at 1.96 eV in the smaller cell; one from Co1 to Co2, of 2.44 Å, at 2.65 eV; one from Co1 to Co1, of 2.62 Å along a, at 2.73 eV. A saddle that is given only for the smaller cell couldn't be followed into the larger. Of 7 candidate hops, 3 were followed to a saddle.", "As the potential relaxes them, without DFT, the hops that it followed to a saddle cross the crystal in the ab plane at 1.96 eV, which fails a check and may be far off. That figure doesn't count as a value. Halfway along, and roughly relaxed by the potential in the smaller cell, one hop whose saddle wasn't reached lies at −1.44 eV (under the lowest form that was found). The search broke down there, so that is no result. Its band had its highest image at 14.25 eV when given up, which is no result either. Every barrier, place, length and energy here, but the perfect crystal's, comes from structures that the learned potential relaxed and DFT didn't.", "The remaining notes are on the crystal's structure and ground state.", "Another structure of this formula, a measured one (COD 1524836) in space group P6_3/mmc, lies 217 meV per atom below the crystal."]}, "run_times": {"this_property": ["The learned potential PET-OMat, relaxations and nudged elastic bands for a vacancy's hops (95 atoms, at least 3 paths, minima and saddles relaxed again with 287 atoms): 12 min on 16 vCPUs (Intel Xeon)."]}}